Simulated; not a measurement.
{"material": "amorphous Mg₀.₉Sr₀.₁O₀.₇₃N₀.₁₈ on GaN", "family": "amorphous insulators on GaN and silicon carbide", "design": {"channel": "GaN", "host": "Mg", "guest": "Sr", "share": 0.1, "nitrogen": 0.2}, "what": "one periodic stack of amorphous Mg₀.₉Sr₀.₁O₀.₇₃N₀.₁₈ and GaN(0001), with two interfaces", "formula": "Ga120Mg63Sr7H18N134O58", "method": "Quenched from the melt with the learned potential PET-MAD, and partly relaxed in r²SCAN with the channel's inner planes held. The barriers use this stack's line-up, HSE06 edges for the channel, and dielectric-dependent PBE0 edges for the vibrating glass. The channel is two mirrored halves, whose backs are capped with hydrogen and face each other across a gap.", "check_against_measurements": {"summary": "Barriers for holes were compared with 18 photoemission values from three groups, mostly of simple oxides on GaN. A change of insulator within one group's values was 0.63 eV off, against 1.03 eV for predicting no change, but among the metal oxides alone it was hardly better than predicting no change. Barriers for electrons failed the same check (1.6 eV off, no better than no change), and oxynitrides, the interface's own dipole and the other properties are unchecked.", "properties": {"barrier for holes": {"bar": "missed, with an error in a change of 0.63 eV, where 0.5 was allowed and predicting no change gives 1.03", "least_change_taken_as_resolved": "0.65 eV"}}, "failed": {"barrier for electrons": "an error in a change of 1.63 eV, against a bar of 0.50 and 1.60 for predicting no change"}}, "known_limit": "Against 12 measured cases on GaN and SiC, ten of this method's conduction edges were within about 0.8 eV, as often high as low. MgO's was about 3 eV too low, and that of an oxide of Al and Ti 1.5 eV too high. So a change in the barrier for electrons between insulators was no better than predicting none.", "caveats": ["By our own rule, a cell is partly crystallised if its cations' strongest Bragg peak is over half a perfect crystal's. Glassy ones have 0.15 to 0.4 of it, and some lie between.", "The hybrid's gaps of these glasses can miss those of real films by about 2 eV either way. Silica's is 9.9 eV against a measured 8.9 (Afanas'ev and Stesmans, 2000), and MgO's barriers on GaN are 2.3 eV for holes and 0.1 for electrons, against a measured 1.2 and 2.8 (Supardan and colleagues, 2019)."], "why_null": "On GaN, this method put the conduction edge about 3 eV too low for MgO, and 1.5 eV too high for an oxide of Al and Ti, so it gives no barrier for electrons for insulators like those.", "against_photoemission": "This very pair wasn't compared. In the check's MgO on GaN, the insulator's conduction edge over the channel's valence edge is 2.91 eV below one group's measured value, and the barrier for holes is 1.12 eV above one group's measured value. Nitrogen moves the valence edge, and this design may miss by another amount.", "quench_ps": 13.8, "partly_crystallised": false, "strongest_bragg_peak_of_the_cations": 0.15, "barriers_ev": {"electrons": null, "holes": -0.291}, "r2scan_gap_at_one_k_point_ev": 1.331, "largest_force_left_ev_angstrom": 0.049, "structure_from_learned_potential": {"lattice_angstrom": [[9.567, 5.524, 0.0], [-9.567, 5.524, 0.0], [0.0, 0.0, 48.749]], "sites_fractional": [["Ga", 0.0013, 0.5, 0.5749], ["Ga", 0.1643, 0.8322, 0.5755], ["Ga", 0.9954, 0.9954, 0.5765], ["Ga", 0.1623, 0.3282, 0.5736], ["Ga", 0.3331, 0.6665, 0.573], ["Ga", 0.3305, 0.1659, 0.5764], ["Ga", 0.496, 0.4979, 0.5746], ["Ga", 0.6647, 0.8383, 0.5745], ["Ga", 0.4961, 0.0021, 0.5728], ["Ga", 0.666, 0.3357, 0.5768], ["Ga", 0.8274, 0.664, 0.5773], ["Ga", 0.8325, 0.169, 0.5741], ["N", 0.1663, 0.6683, 0.5618], ["N", 0.3269, 0.9996, 0.5619], ["N", 0.1624, 0.1603, 0.5625], ["N", 0.3299, 0.4974, 0.5615], ["N", 0.4985, 0.8349, 0.5611], ["N", 0.4973, 0.3314, 0.5626], ["N", 0.6644, 0.6679, 0.5631], ["N", 0.8338, 0.0008, 0.5621], ["N", 0.6654, 0.1699, 0.562], ["N", 0.833, 0.5017, 0.5633], ["N", 0.9952, 0.8291, 0.5635], ["N", 0.9989, 0.3342, 0.5613], ["Ga", 0.1664, 0.6671, 0.5219], ["Ga", 0.3319, 0.0001, 0.522], ["Ga", 0.1662, 0.1651, 0.5223], ["Ga", 0.3331, 0.4995, 0.5216], ["Ga", 0.5002, 0.8336, 0.5214], ["Ga", 0.4997, 0.3325, 0.5225], ["Ga", 0.6669, 0.6668, 0.5225], ["Ga", 0.8339, 0.0002, 0.5221], ["Ga", 0.667, 0.1679, 0.522], ["Ga", 0.8331, 0.5003, 0.5227], ["Ga", 0.9991, 0.8326, 0.5228], ["Ga", 0.9999, 0.3336, 0.5217], ["N", 0.0, 0.5, 0.5092], ["N", 0.1667, 0.8333, 0.5092], ["N", 0.0, 0.0, 0.5092], ["N", 0.1667, 0.3333, 0.5092], ["N", 0.3333, 0.6667, 0.5092], ["N", 0.3333, 0.1667, 0.5092], ["N", 0.5, 0.5, 0.5092], ["N", 0.6667, 0.8333, 0.5092], ["N", 0.5, 0.0, 0.5092], ["N", 0.6667, 0.3333, 0.5092], ["N", 0.8333, 0.6667, 0.5092], ["N", 0.8333, 0.1667, 0.5092], ["Ga", 0.0, 0.5, 0.469], ["Ga", 0.1667, 0.8333, 0.469], ["Ga", 0.0, 0.0, 0.469], ["Ga", 0.1667, 0.3333, 0.469], ["Ga", 0.3333, 0.6667, 0.469], ["Ga", 0.3333, 0.1667, 0.469], ["Ga", 0.5, 0.5, 0.469], ["Ga", 0.6667, 0.8333, 0.469], ["Ga", 0.5, 0.0, 0.469], ["Ga", 0.6667, 0.3333, 0.469], ["Ga", 0.8333, 0.6667, 0.469], ["Ga", 0.8333, 0.1667, 0.469], ["N", 0.1667, 0.6667, 0.4559], ["N", 0.3333, 1.0, 0.4559], ["N", 0.1667, 0.1667, 0.4559], ["N", 0.3333, 0.5, 0.4559], ["N", 0.5, 0.8333, 0.4559], ["N", 0.5, 0.3333, 0.4559], ["N", 0.6667, 0.6667, 0.4559], ["N", 0.8333, 1.0, 0.4559], ["N", 0.6667, 0.1667, 0.4559], ["N", 0.8333, 0.5, 0.4559], ["N", 0.0, 0.8333, 0.4559], ["N", 1.0, 0.3333, 0.4559], ["Ga", 0.1667, 0.6667, 0.4157], ["Ga", 0.3333, 1.0, 0.4157], ["Ga", 0.1667, 0.1667, 0.4157], ["Ga", 0.3333, 0.5, 0.4157], ["Ga", 0.5, 0.8333, 0.4157], ["Ga", 0.5, 0.3333, 0.4157], ["Ga", 0.6667, 0.6667, 0.4157], ["Ga", 0.8333, 1.0, 0.4157], ["Ga", 0.6667, 0.1667, 0.4157], ["Ga", 0.8333, 0.5, 0.4157], ["Ga", 0.0, 0.8333, 0.4157], ["Ga", 1.0, 0.3333, 0.4157], ["N", 0.0, 0.5, 0.4026], ["N", 0.1667, 0.8333, 0.4026], ["N", 0.0, 0.0, 0.4026], ["N", 0.1667, 0.3333, 0.4026], ["N", 0.3333, 0.6667, 0.4026], ["N", 0.3333, 0.1667, 0.4026], ["N", 0.5, 0.5, 0.4026], ["N", 0.6667, 0.8333, 0.4026], ["N", 0.5, 0.0, 0.4026], ["N", 0.6667, 0.3333, 0.4026], ["N", 0.8333, 0.6667, 0.4026], ["N", 0.8333, 0.1667, 0.4026], ["Ga", 0.0, 0.5, 0.3624], ["Ga", 0.1667, 0.8333, 0.3624], ["Ga", 0.0, 0.0, 0.3624], ["Ga", 0.1667, 0.3333, 0.3624], ["Ga", 0.3333, 0.6667, 0.3624], ["Ga", 0.3333, 0.1667, 0.3624], ["Ga", 0.5, 0.5, 0.3624], ["Ga", 0.6667, 0.8333, 0.3624], ["Ga", 0.5, 0.0, 0.3624], ["Ga", 0.6667, 0.3333, 0.3624], ["Ga", 0.8333, 0.6667, 0.3624], ["Ga", 0.8333, 0.1667, 0.3624], ["N", 0.1667, 0.6667, 0.3493], ["N", 0.3333, 1.0, 0.3493], ["N", 0.1667, 0.1667, 0.3493], ["N", 0.3333, 0.5, 0.3493], ["N", 0.5, 0.8333, 0.3493], ["N", 0.5, 0.3333, 0.3493], ["N", 0.6667, 0.6667, 0.3493], ["N", 0.8333, 1.0, 0.3493], ["N", 0.6667, 0.1667, 0.3493], ["N", 0.8333, 0.5, 0.3493], ["N", 0.0, 0.8333, 0.3493], ["N", 1.0, 0.3333, 0.3493], ["H", 0.3333, 1.0, 0.3284], ["H", 0.1667, 0.1667, 0.3284], ["H", 0.3333, 0.5, 0.3284], ["H", 0.5, 0.8333, 0.3284], ["H", 0.6667, 0.6667, 0.3284], ["H", 0.6667, 0.1667, 0.3284], ["H", 0.8333, 0.5, 0.3284], ["H", 0.0, 0.8333, 0.3284], ["H", 1.0, 0.3333, 0.3284], ["Ga", 0.9899, 0.4921, 0.998], ["Ga", 0.1752, 0.8323, 0.9966], ["Ga", 0.0078, 0.9958, 0.9985], ["Ga", 0.1707, 0.3286, 0.9982], ["Ga", 0.3319, 0.6694, 0.9982], ["Ga", 0.3497, 0.1645, 0.0023], ["Ga", 0.5017, 0.5049, 0.0087], ["Ga", 0.6677, 0.8442, 0.9988], ["Ga", 0.4987, 0.0209, 0.0006], ["Ga", 0.6469, 0.3133, 0.9988], ["Ga", 0.8311, 0.6627, 0.9998], ["Ga", 0.8367, 0.1683, 0.0006], ["N", 0.1609, 0.6598, 0.0118], ["N", 0.3256, 0.9911, 0.016], ["N", 0.175, 0.1641, 0.0123], ["N", 0.3323, 0.5024, 0.0122], ["N", 0.4976, 0.8414, 0.0113], ["N", 0.5012, 0.3403, 0.0158], ["N", 0.6681, 0.6743, 0.0129], ["N", 0.8416, 0.0013, 0.0125], ["N", 0.6734, 0.1672, 0.0149], ["N", 0.8201, 0.4888, 0.0114], ["N", 0.0024, 0.8275, 0.0118], ["N", 0.0065, 0.3344, 0.0124], ["Ga", 0.1653, 0.6664, 0.052], ["Ga", 0.3316, 0.9974, 0.0545], ["Ga", 0.1674, 0.1659, 0.0527], ["Ga", 0.3302, 0.5002, 0.0537], ["Ga", 0.4993, 0.8349, 0.0522], ["Ga", 0.5006, 0.3325, 0.0553], ["Ga", 0.6698, 0.6704, 0.054], ["Ga", 0.8352, 0.0007, 0.0527], ["Ga", 0.6677, 0.1666, 0.054], ["Ga", 0.8316, 0.4978, 0.0522], ["Ga", 0.0021, 0.8335, 0.0522], ["Ga", 0.0008, 0.3341, 0.0526], ["N", 0.0, 0.5, 0.0664], ["N", 0.1667, 0.8333, 0.0664], ["N", 0.0, 0.0, 0.0664], ["N", 0.1667, 0.3333, 0.0664], ["N", 0.3333, 0.6667, 0.0664], ["N", 0.3333, 0.1667, 0.0664], ["N", 0.5, 0.5, 0.0664], ["N", 0.6667, 0.8333, 0.0664], ["N", 0.5, 0.0, 0.0664], ["N", 0.6667, 0.3333, 0.0664], ["N", 0.8333, 0.6667, 0.0664], ["N", 0.8333, 0.1667, 0.0664], ["Ga", 0.0, 0.5, 0.1066], ["Ga", 0.1667, 0.8333, 0.1066], ["Ga", 0.0, 0.0, 0.1066], ["Ga", 0.1667, 0.3333, 0.1066], ["Ga", 0.3333, 0.6667, 0.1066], ["Ga", 0.3333, 0.1667, 0.1066], ["Ga", 0.5, 0.5, 0.1066], ["Ga", 0.6667, 0.8333, 0.1066], ["Ga", 0.5, 0.0, 0.1066], ["Ga", 0.6667, 0.3333, 0.1066], ["Ga", 0.8333, 0.6667, 0.1066], ["Ga", 0.8333, 0.1667, 0.1066], ["N", 0.1667, 0.6667, 0.1197], ["N", 0.3333, 1.0, 0.1197], ["N", 0.1667, 0.1667, 0.1197], ["N", 0.3333, 0.5, 0.1197], ["N", 0.5, 0.8333, 0.1197], ["N", 0.5, 0.3333, 0.1197], ["N", 0.6667, 0.6667, 0.1197], ["N", 0.8333, 1.0, 0.1197], ["N", 0.6667, 0.1667, 0.1197], ["N", 0.8333, 0.5, 0.1197], ["N", 0.0, 0.8333, 0.1197], ["N", 1.0, 0.3333, 0.1197], ["Ga", 0.1667, 0.6667, 0.1598], ["Ga", 0.3333, 1.0, 0.1598], ["Ga", 0.1667, 0.1667, 0.1598], ["Ga", 0.3333, 0.5, 0.1598], ["Ga", 0.5, 0.8333, 0.1598], ["Ga", 0.5, 0.3333, 0.1598], ["Ga", 0.6667, 0.6667, 0.1598], ["Ga", 0.8333, 1.0, 0.1598], ["Ga", 0.6667, 0.1667, 0.1598], ["Ga", 0.8333, 0.5, 0.1598], ["Ga", 0.0, 0.8333, 0.1598], ["Ga", 1.0, 0.3333, 0.1598], ["N", 0.0, 0.5, 0.173], ["N", 0.1667, 0.8333, 0.173], ["N", 0.0, 0.0, 0.173], ["N", 0.1667, 0.3333, 0.173], ["N", 0.3333, 0.6667, 0.173], ["N", 0.3333, 0.1667, 0.173], ["N", 0.5, 0.5, 0.173], ["N", 0.6667, 0.8333, 0.173], ["N", 0.5, 0.0, 0.173], ["N", 0.6667, 0.3333, 0.173], ["N", 0.8333, 0.6667, 0.173], ["N", 0.8333, 0.1667, 0.173], ["Ga", 0.0, 0.5, 0.2131], ["Ga", 0.1667, 0.8333, 0.2131], ["Ga", 0.0, 0.0, 0.2131], ["Ga", 0.1667, 0.3333, 0.2131], ["Ga", 0.3333, 0.6667, 0.2131], ["Ga", 0.3333, 0.1667, 0.2131], ["Ga", 0.5, 0.5, 0.2131], ["Ga", 0.6667, 0.8333, 0.2131], ["Ga", 0.5, 0.0, 0.2131], ["Ga", 0.6667, 0.3333, 0.2131], ["Ga", 0.8333, 0.6667, 0.2131], ["Ga", 0.8333, 0.1667, 0.2131], ["N", 0.1667, 0.6667, 0.2262], ["N", 0.3333, 1.0, 0.2262], ["N", 0.1667, 0.1667, 0.2262], ["N", 0.3333, 0.5, 0.2262], ["N", 0.5, 0.8333, 0.2262], ["N", 0.5, 0.3333, 0.2262], ["N", 0.6667, 0.6667, 0.2262], ["N", 0.8333, 1.0, 0.2262], ["N", 0.6667, 0.1667, 0.2262], ["N", 0.8333, 0.5, 0.2262], ["N", 0.0, 0.8333, 0.2262], ["N", 1.0, 0.3333, 0.2262], ["H", 0.3333, 1.0, 0.2472], ["H", 0.1667, 0.1667, 0.2472], ["H", 0.3333, 0.5, 0.2472], ["H", 0.5, 0.8333, 0.2472], ["H", 0.6667, 0.6667, 0.2472], ["H", 0.6667, 0.1667, 0.2472], ["H", 0.8333, 0.5, 0.2472], ["H", 0.0, 0.8333, 0.2472], ["H", 1.0, 0.3333, 0.2472], ["O", 0.8859, 0.1218, 0.7524], ["Mg", 0.1901, 0.0061, 0.7858], ["Mg", 0.1653, 0.9958, 0.6328], ["N", 0.6229, 0.1287, 0.6595], ["O", 0.9528, 0.9123, 0.7169], ["Mg", 0.9884, 0.1554, 0.6289], ["Mg", 0.0266, 0.1185, 0.8352], ["Mg", 0.8313, 0.9964, 0.8876], ["Mg", 0.6322, 0.1016, 0.733], ["O", 0.0734, 0.4409, 0.7162], ["N", 0.1661, 0.183, 0.8005], ["O", 0.2431, 0.0631, 0.7468], ["N", 0.127, 0.337, 0.8522], ["Mg", 0.1841, 0.4961, 0.627], ["O", 0.747, 0.8107, 0.9057], ["Mg", 0.6369, 0.9525, 0.8279], ["Mg", 0.5776, 0.5571, 0.7797], ["Mg", 0.4768, 0.6437, 0.8306], ["Mg", 0.9876, 0.5653, 0.8925], ["O", 0.7526, 0.2745, 0.7654], ["O", 0.8483, 0.5801, 0.731], ["N", 0.831, 0.0068, 0.81], ["Mg", 0.3461, 0.1755, 0.6906], ["Sr", 0.2818, 0.1356, 0.9393], ["Mg", 0.7869, 0.5335, 0.9325], ["Mg", 0.1827, 0.79, 0.6769], ["O", 0.1304, 0.5193, 0.9109], ["O", 0.7018, 0.4859, 0.7929], ["O", 0.7758, 0.2662, 0.7083], ["Mg", 0.7124, 0.0194, 0.9376], ["O", 0.6613, 0.6873, 0.8165], ["O", 0.0006, 0.6087, 0.6668], ["Mg", 0.0494, 0.0621, 0.6877], ["O", 0.1812, 0.3047, 0.961], ["O", 0.341, 0.6921, 0.7568], ["Mg", 0.3277, 0.3372, 0.6319], ["O", 0.8278, 0.6768, 0.9621], ["O", 0.4924, 0.0033, 0.7602], ["O", 0.8203, 0.6618, 0.617], ["Mg", 0.5071, 0.1786, 0.6327], ["O", 0.6579, 0.8505, 0.6128], ["Mg", 0.3967, 0.8655, 0.9471], ["Mg", 0.9931, 0.577, 0.7083], ["Mg", 0.5018, 0.6688, 0.6281], ["Mg", 0.9969, 0.1506, 0.9482], ["O", 0.4983, 0.3634, 0.8483], ["Sr", 0.6635, 0.5973, 0.7079], ["O", 0.426, 0.6062, 0.7086], ["Mg", 0.38, 0.288, 0.8135], ["Sr", 0.3461, 0.4928, 0.9308], ["O", 0.327, 0.1658, 0.6153], ["Mg", 0.6838, 0.5223, 0.8328], ["O", 0.3388, 0.668, 0.6113], ["O", 0.5259, 0.3852, 0.7453], ["O", 0.6321, 0.7047, 0.6593], ["O", 0.4525, 0.7998, 0.8162], ["Sr", 0.6563, 0.2631, 0.8716], ["Mg", 0.2851, 0.6843, 0.7946], ["O", 0.1132, 0.5078, 0.804], ["Mg", 0.5196, 0.7656, 0.683], ["O", 0.6642, 0.8546, 0.9616], ["Mg", 0.8931, 0.7643, 0.7472], ["O", 0.8027, 0.4022, 0.8353], ["N", 0.5093, 0.3609, 0.6684], ["Mg", 0.1921, 0.3824, 0.8113], ["O", 0.082, 0.601, 0.8576], ["O", 0.3292, 0.6683, 0.96], ["O", 0.6745, 0.9107, 0.8626], ["O", 0.9662, 0.7068, 0.9134], ["Mg", 0.2204, 0.5543, 0.8729], ["Mg", 0.7219, 0.4319, 0.7555], ["O", 0.0222, 0.5107, 0.6127], ["N", 0.6901, 0.7422, 0.7519], ["Mg", 0.7988, 0.8202, 0.6329], ["Sr", 0.85, 0.3443, 0.6446], ["Mg", 0.6631, 0.2926, 0.8039], ["Mg", 0.3826, 0.4411, 0.6856], ["Mg", 0.9934, 0.6589, 0.6293], ["Mg", 0.4431, 0.9899, 0.7997], ["O", 0.6032, 0.5363, 0.9254], ["O", 0.6307, 0.112, 0.8164], ["Mg", 0.5391, 0.8084, 0.8902], ["Mg", 0.7664, 0.123, 0.7863], ["O", 0.0289, 0.9973, 0.9595], ["Mg", 0.5234, 0.7625, 0.7407], ["O", 0.3723, 0.8083, 0.6648], ["O", 0.1562, 0.3161, 0.6113], ["N", 0.2057, 0.8443, 0.9574], ["N", 0.4317, 0.6008, 0.875], ["Mg", 0.77, 0.8255, 0.7891], ["O", 0.2607, 0.2766, 0.9029], ["O", 0.8375, 0.1745, 0.963], ["Sr", 0.2773, 0.3087, 0.7509], ["O", 0.164, 0.829, 0.6149], ["O", 0.4874, 0.4986, 0.6126], ["O", 0.8341, 0.1664, 0.6116], ["Mg", 0.3005, 0.8497, 0.7518], ["Mg", 0.4462, 0.1632, 0.7527], ["O", 0.2277, 0.2608, 0.7013], ["O", 0.8106, 0.4054, 0.9076], ["O", 0.9659, 0.4889, 0.9602], ["Mg", 0.703, 0.7275, 0.9422], ["Mg", 0.6213, 0.2701, 0.6886], ["O", 0.7817, 0.6619, 0.8618], ["Mg", 0.1073, 0.3356, 0.6866], ["O", 0.9624, 0.9669, 0.8639], ["Mg", 0.6337, 0.4915, 0.635], ["O", 0.663, 0.3479, 0.6146], ["Sr", 0.0067, 0.6686, 0.8144], ["Mg", 0.0151, 0.8149, 0.948], ["N", 0.6249, 0.9342, 0.7092], ["Mg", 0.9943, 0.4199, 0.8379], ["Mg", 0.143, 0.9271, 0.7176], ["O", 0.476, 0.1277, 0.7116], ["Mg", 0.2498, 0.615, 0.7224], ["O", 0.2644, 0.4495, 0.6576], ["Mg", 0.7871, 0.8355, 0.8433], ["O", 0.9866, 0.9822, 0.6159], ["Mg", 0.3474, 0.3796, 0.8689], ["N", 0.1797, 0.762, 0.7176], ["N", 0.1864, 0.9881, 0.674], ["O", 0.4369, 0.1722, 0.7942], ["Mg", 0.1427, 0.6299, 0.945], ["O", 0.5306, 0.9317, 0.9177], ["Mg", 0.7987, 0.9422, 0.7298], ["Mg", 0.9843, 0.067, 0.7806], ["N", 0.9024, 0.1575, 0.9125], ["Mg", 0.9098, 0.3043, 0.7384], ["Mg", 0.081, 0.261, 0.8913], ["Mg", 0.9055, 0.3329, 0.9321], ["O", 0.4851, 0.0039, 0.6104], ["Mg", 0.6554, 0.0255, 0.6277], ["Mg", 0.9125, 0.8008, 0.8874], ["N", 0.4903, 0.1678, 0.9739], ["O", 0.3944, 0.4773, 0.8008], ["Mg", 0.6241, 0.6137, 0.8882], ["N", 0.9526, 0.1588, 0.6689], ["Mg", 0.7645, 0.1072, 0.6852], ["Mg", 0.3403, 0.8328, 0.6266], ["O", 0.2351, 0.8475, 0.7915], ["O", 0.973, 0.8709, 0.7812], ["Mg", 0.4751, 0.9828, 0.6867]]}, "structure_after_r2scan": {"lattice_angstrom": [[9.567, 5.524, 0.0], [-9.567, 5.524, 0.0], [0.0, 0.0, 48.749]], "sites_fractional": [["Ga", 0.0036, 0.4994, 0.5752], ["Ga", 0.1673, 0.832, 0.5758], ["Ga", 0.9985, 0.9947, 0.577], ["Ga", 0.1641, 0.3284, 0.574], ["Ga", 0.3347, 0.6656, 0.5735], ["Ga", 0.3335, 0.166, 0.577], ["Ga", 0.4988, 0.4977, 0.5752], ["Ga", 0.6665, 0.8374, 0.5753], ["Ga", 0.4989, 0.0028, 0.5737], ["Ga", 0.6683, 0.3354, 0.5775], ["Ga", 0.8312, 0.6632, 0.5778], ["Ga", 0.8351, 0.1681, 0.5747], ["N", 0.1685, 0.668, 0.5619], ["N", 0.3299, 0.9999, 0.5623], ["N", 0.165, 0.1607, 0.5629], ["N", 0.3324, 0.4971, 0.5618], ["N", 0.5005, 0.8349, 0.5616], ["N", 0.4999, 0.3315, 0.5629], ["N", 0.6674, 0.6677, 0.5636], ["N", 0.8359, 0.9997, 0.5625], ["N", 0.6682, 0.1698, 0.5624], ["N", 0.8351, 0.5008, 0.5634], ["N", 0.9981, 0.8289, 0.5637], ["N", 0.0007, 0.3335, 0.5615], ["Ga", 0.1667, 0.6671, 0.5221], ["Ga", 0.3324, 0.0002, 0.5223], ["Ga", 0.1665, 0.1652, 0.5226], ["Ga", 0.3333, 0.4994, 0.5219], ["Ga", 0.5004, 0.8338, 0.5218], ["Ga", 0.5, 0.3325, 0.5228], ["Ga", 0.6673, 0.6669, 0.5229], ["Ga", 0.8342, 0.0001, 0.5224], ["Ga", 0.6673, 0.168, 0.5224], ["Ga", 0.8332, 0.5002, 0.523], ["Ga", 0.9994, 0.8326, 0.523], ["Ga", 0.0, 0.3336, 0.5219], ["N", 0.0, 0.5, 0.5092], ["N", 0.1667, 0.8333, 0.5092], ["N", 0.0, 0.0, 0.5092], ["N", 0.1667, 0.3333, 0.5092], ["N", 0.3333, 0.6667, 0.5092], ["N", 0.3333, 0.1667, 0.5092], ["N", 0.5, 0.5, 0.5092], ["N", 0.6667, 0.8333, 0.5092], ["N", 0.5, 0.0, 0.5092], ["N", 0.6667, 0.3333, 0.5092], ["N", 0.8333, 0.6667, 0.5092], ["N", 0.8333, 0.1667, 0.5092], ["Ga", 0.0, 0.5, 0.469], ["Ga", 0.1667, 0.8333, 0.469], ["Ga", 0.0, 0.0, 0.469], ["Ga", 0.1667, 0.3333, 0.469], ["Ga", 0.3333, 0.6667, 0.469], ["Ga", 0.3333, 0.1667, 0.469], ["Ga", 0.5, 0.5, 0.469], ["Ga", 0.6667, 0.8333, 0.469], ["Ga", 0.5, 0.0, 0.469], ["Ga", 0.6667, 0.3333, 0.469], ["Ga", 0.8333, 0.6667, 0.469], ["Ga", 0.8333, 0.1667, 0.469], ["N", 0.1667, 0.6667, 0.4559], ["N", 0.3333, 1.0, 0.4559], ["N", 0.1667, 0.1667, 0.4559], ["N", 0.3333, 0.5, 0.4559], ["N", 0.5, 0.8333, 0.4559], ["N", 0.5, 0.3333, 0.4559], ["N", 0.6667, 0.6667, 0.4559], ["N", 0.8333, 1.0, 0.4559], ["N", 0.6667, 0.1667, 0.4559], ["N", 0.8333, 0.5, 0.4559], ["N", 0.0, 0.8333, 0.4559], ["N", 1.0, 0.3333, 0.4559], ["Ga", 0.1667, 0.6667, 0.4157], ["Ga", 0.3333, 1.0, 0.4157], ["Ga", 0.1667, 0.1667, 0.4157], ["Ga", 0.3333, 0.5, 0.4157], ["Ga", 0.5, 0.8333, 0.4157], ["Ga", 0.5, 0.3333, 0.4157], ["Ga", 0.6667, 0.6667, 0.4157], ["Ga", 0.8333, 1.0, 0.4157], ["Ga", 0.6667, 0.1667, 0.4157], ["Ga", 0.8333, 0.5, 0.4157], ["Ga", 0.0, 0.8333, 0.4157], ["Ga", 1.0, 0.3333, 0.4157], ["N", 0.0, 0.5, 0.4026], ["N", 0.1667, 0.8333, 0.4026], ["N", 0.0, 0.0, 0.4026], ["N", 0.1667, 0.3333, 0.4026], ["N", 0.3333, 0.6667, 0.4026], ["N", 0.3333, 0.1667, 0.4026], ["N", 0.5, 0.5, 0.4026], ["N", 0.6667, 0.8333, 0.4026], ["N", 0.5, 0.0, 0.4026], ["N", 0.6667, 0.3333, 0.4026], ["N", 0.8333, 0.6667, 0.4026], ["N", 0.8333, 0.1667, 0.4026], ["Ga", 0.0, 0.5, 0.3624], ["Ga", 0.1667, 0.8333, 0.3624], ["Ga", 0.0, 0.0, 0.3624], ["Ga", 0.1667, 0.3333, 0.3624], ["Ga", 0.3333, 0.6667, 0.3624], ["Ga", 0.3333, 0.1667, 0.3624], ["Ga", 0.5, 0.5, 0.3624], ["Ga", 0.6667, 0.8333, 0.3624], ["Ga", 0.5, 0.0, 0.3624], ["Ga", 0.6667, 0.3333, 0.3624], ["Ga", 0.8333, 0.6667, 0.3624], ["Ga", 0.8333, 0.1667, 0.3624], ["N", 0.1667, 0.6667, 0.3493], ["N", 0.3333, 1.0, 0.3493], ["N", 0.1667, 0.1667, 0.3493], ["N", 0.3333, 0.5, 0.3493], ["N", 0.5, 0.8333, 0.3493], ["N", 0.5, 0.3333, 0.3493], ["N", 0.6667, 0.6667, 0.3493], ["N", 0.8333, 1.0, 0.3493], ["N", 0.6667, 0.1667, 0.3493], ["N", 0.8333, 0.5, 0.3493], ["N", 0.0, 0.8333, 0.3493], ["N", 1.0, 0.3333, 0.3493], ["H", 0.3333, 1.0, 0.3284], ["H", 0.1667, 0.1667, 0.3284], ["H", 0.3333, 0.5, 0.3284], ["H", 0.5, 0.8333, 0.3284], ["H", 0.6667, 0.6667, 0.3284], ["H", 0.6667, 0.1667, 0.3284], ["H", 0.8333, 0.5, 0.3284], ["H", 0.0, 0.8333, 0.3284], ["H", 1.0, 0.3333, 0.3284], ["Ga", 0.9912, 0.4928, 0.9975], ["Ga", 0.174, 0.8344, 0.9959], ["Ga", 0.0076, 0.9964, 0.9991], ["Ga", 0.1706, 0.329, 0.9983], ["Ga", 0.3284, 0.6698, 0.9971], ["Ga", 0.35, 0.1649, 0.0024], ["Ga", 0.5022, 0.5062, 0.0082], ["Ga", 0.6671, 0.8448, 0.9983], ["Ga", 0.4985, 0.0223, 0.0001], ["Ga", 0.647, 0.3138, 0.9985], ["Ga", 0.8347, 0.6634, 0.0001], ["Ga", 0.8359, 0.1683, 0.0005], ["N", 0.1601, 0.6612, 0.0116], ["N", 0.3262, 0.9917, 0.0159], ["N", 0.1756, 0.1651, 0.0126], ["N", 0.3328, 0.5044, 0.0119], ["N", 0.4964, 0.8413, 0.0107], ["N", 0.5017, 0.3417, 0.0157], ["N", 0.6695, 0.6753, 0.0124], ["N", 0.8403, 0.0012, 0.0125], ["N", 0.6733, 0.1678, 0.0149], ["N", 0.8215, 0.4888, 0.0116], ["N", 0.0029, 0.8291, 0.0124], ["N", 0.0061, 0.3345, 0.0123], ["Ga", 0.1651, 0.6666, 0.0517], ["Ga", 0.3316, 0.9973, 0.0544], ["Ga", 0.1675, 0.1661, 0.0526], ["Ga", 0.3301, 0.5006, 0.0533], ["Ga", 0.4988, 0.835, 0.0518], ["Ga", 0.5007, 0.3328, 0.0551], ["Ga", 0.67, 0.6707, 0.0536], ["Ga", 0.8349, 0.0005, 0.0526], ["Ga", 0.6677, 0.1666, 0.0539], ["Ga", 0.8316, 0.4974, 0.0521], ["Ga", 0.0024, 0.8337, 0.0523], ["Ga", 0.0007, 0.3342, 0.0524], ["N", 0.0, 0.5, 0.0664], ["N", 0.1667, 0.8333, 0.0664], ["N", 0.0, 0.0, 0.0664], ["N", 0.1667, 0.3333, 0.0664], ["N", 0.3333, 0.6667, 0.0664], ["N", 0.3333, 0.1667, 0.0664], ["N", 0.5, 0.5, 0.0664], ["N", 0.6667, 0.8333, 0.0664], ["N", 0.5, 0.0, 0.0664], ["N", 0.6667, 0.3333, 0.0664], ["N", 0.8333, 0.6667, 0.0664], ["N", 0.8333, 0.1667, 0.0664], ["Ga", 0.0, 0.5, 0.1066], ["Ga", 0.1667, 0.8333, 0.1066], ["Ga", 0.0, 0.0, 0.1066], ["Ga", 0.1667, 0.3333, 0.1066], ["Ga", 0.3333, 0.6667, 0.1066], ["Ga", 0.3333, 0.1667, 0.1066], ["Ga", 0.5, 0.5, 0.1066], ["Ga", 0.6667, 0.8333, 0.1066], ["Ga", 0.5, 0.0, 0.1066], ["Ga", 0.6667, 0.3333, 0.1066], ["Ga", 0.8333, 0.6667, 0.1066], ["Ga", 0.8333, 0.1667, 0.1066], ["N", 0.1667, 0.6667, 0.1197], ["N", 0.3333, 1.0, 0.1197], ["N", 0.1667, 0.1667, 0.1197], ["N", 0.3333, 0.5, 0.1197], ["N", 0.5, 0.8333, 0.1197], ["N", 0.5, 0.3333, 0.1197], ["N", 0.6667, 0.6667, 0.1197], ["N", 0.8333, 1.0, 0.1197], ["N", 0.6667, 0.1667, 0.1197], ["N", 0.8333, 0.5, 0.1197], ["N", 0.0, 0.8333, 0.1197], ["N", 1.0, 0.3333, 0.1197], ["Ga", 0.1667, 0.6667, 0.1598], ["Ga", 0.3333, 1.0, 0.1598], ["Ga", 0.1667, 0.1667, 0.1598], ["Ga", 0.3333, 0.5, 0.1598], ["Ga", 0.5, 0.8333, 0.1598], ["Ga", 0.5, 0.3333, 0.1598], ["Ga", 0.6667, 0.6667, 0.1598], ["Ga", 0.8333, 1.0, 0.1598], ["Ga", 0.6667, 0.1667, 0.1598], ["Ga", 0.8333, 0.5, 0.1598], ["Ga", 0.0, 0.8333, 0.1598], ["Ga", 1.0, 0.3333, 0.1598], ["N", 0.0, 0.5, 0.173], ["N", 0.1667, 0.8333, 0.173], ["N", 0.0, 0.0, 0.173], ["N", 0.1667, 0.3333, 0.173], ["N", 0.3333, 0.6667, 0.173], ["N", 0.3333, 0.1667, 0.173], ["N", 0.5, 0.5, 0.173], ["N", 0.6667, 0.8333, 0.173], ["N", 0.5, 0.0, 0.173], ["N", 0.6667, 0.3333, 0.173], ["N", 0.8333, 0.6667, 0.173], ["N", 0.8333, 0.1667, 0.173], ["Ga", 0.0, 0.5, 0.2131], ["Ga", 0.1667, 0.8333, 0.2131], ["Ga", 0.0, 0.0, 0.2131], ["Ga", 0.1667, 0.3333, 0.2131], ["Ga", 0.3333, 0.6667, 0.2131], ["Ga", 0.3333, 0.1667, 0.2131], ["Ga", 0.5, 0.5, 0.2131], ["Ga", 0.6667, 0.8333, 0.2131], ["Ga", 0.5, 0.0, 0.2131], ["Ga", 0.6667, 0.3333, 0.2131], ["Ga", 0.8333, 0.6667, 0.2131], ["Ga", 0.8333, 0.1667, 0.2131], ["N", 0.1667, 0.6667, 0.2262], ["N", 0.3333, 1.0, 0.2262], ["N", 0.1667, 0.1667, 0.2262], ["N", 0.3333, 0.5, 0.2262], ["N", 0.5, 0.8333, 0.2262], ["N", 0.5, 0.3333, 0.2262], ["N", 0.6667, 0.6667, 0.2262], ["N", 0.8333, 1.0, 0.2262], ["N", 0.6667, 0.1667, 0.2262], ["N", 0.8333, 0.5, 0.2262], ["N", 0.0, 0.8333, 0.2262], ["N", 1.0, 0.3333, 0.2262], ["H", 0.3333, 1.0, 0.2472], ["H", 0.1667, 0.1667, 0.2472], ["H", 0.3333, 0.5, 0.2472], ["H", 0.5, 0.8333, 0.2472], ["H", 0.6667, 0.6667, 0.2472], ["H", 0.6667, 0.1667, 0.2472], ["H", 0.8333, 0.5, 0.2472], ["H", 0.0, 0.8333, 0.2472], ["H", 1.0, 0.3333, 0.2472], ["O", 0.9014, 0.1127, 0.7538], ["Mg", 0.2096, 0.0018, 0.7871], ["Mg", 0.175, 0.9945, 0.6337], ["N", 0.6382, 0.1281, 0.6607], ["O", 0.9781, 0.9121, 0.7183], ["Mg", 0.9941, 0.1524, 0.6295], ["Mg", 0.0494, 0.1182, 0.8374], ["Mg", 0.8648, 0.9841, 0.8907], ["Mg", 0.6525, 0.0928, 0.734], ["O", 0.0935, 0.4367, 0.7184], ["N", 0.1865, 0.1787, 0.8015], ["O", 0.2686, 0.0588, 0.7485], ["N", 0.1395, 0.3358, 0.8526], ["Mg", 0.1881, 0.4969, 0.6286], ["O", 0.8286, 0.8192, 0.912], ["Mg", 0.6636, 0.9466, 0.8319], ["Mg", 0.6003, 0.5503, 0.7819], ["Mg", 0.497, 0.6361, 0.8319], ["Mg", 0.9808, 0.538, 0.8895], ["O", 0.7765, 0.2715, 0.7684], ["O", 0.8705, 0.5762, 0.7326], ["N", 0.8488, 0.9987, 0.8121], ["Mg", 0.3666, 0.1729, 0.6918], ["Sr", 0.2829, 0.1399, 0.9402], ["Mg", 0.7953, 0.5306, 0.9326], ["Mg", 0.2034, 0.7853, 0.6782], ["O", 0.1222, 0.4888, 0.9087], ["O", 0.7296, 0.4839, 0.795], ["O", 0.7949, 0.2596, 0.7103], ["Mg", 0.7121, 0.0172, 0.9362], ["O", 0.6822, 0.6804, 0.8181], ["O", 0.0242, 0.6063, 0.6675], ["Mg", 0.07, 0.0589, 0.6886], ["O", 0.1831, 0.3047, 0.9614], ["O", 0.3661, 0.6928, 0.7587], ["Mg", 0.3287, 0.336, 0.631], ["O", 0.8373, 0.6735, 0.9627], ["O", 0.5236, 0.002, 0.7633], ["O", 0.8298, 0.6611, 0.6174], ["Mg", 0.5161, 0.1826, 0.6351], ["O", 0.6605, 0.8472, 0.6137], ["Mg", 0.3903, 0.8638, 0.946], ["Mg", 0.0155, 0.5743, 0.7098], ["Mg", 0.5024, 0.6659, 0.6295], ["Mg", 0.9979, 0.1491, 0.9483], ["O", 0.5102, 0.3582, 0.85], ["Sr", 0.6726, 0.5792, 0.7114], ["O", 0.4445, 0.5994, 0.7101], ["Mg", 0.3977, 0.2824, 0.8152], ["Sr", 0.3533, 0.4986, 0.9314], ["O", 0.3318, 0.1668, 0.6159], ["Mg", 0.7037, 0.5135, 0.8356], ["O", 0.3414, 0.6659, 0.6117], ["O", 0.5506, 0.3812, 0.7474], ["O", 0.6399, 0.6914, 0.659], ["O", 0.4721, 0.7969, 0.8204], ["Sr", 0.6623, 0.2435, 0.8722], ["Mg", 0.3077, 0.6832, 0.7965], ["O", 0.1312, 0.5037, 0.8035], ["Mg", 0.539, 0.7593, 0.6843], ["O", 0.6619, 0.8514, 0.9608], ["Mg", 0.9148, 0.762, 0.7481], ["O", 0.8169, 0.3952, 0.8384], ["N", 0.5284, 0.3558, 0.6702], ["Mg", 0.2098, 0.378, 0.8119], ["O", 0.095, 0.5997, 0.8565], ["O", 0.3172, 0.6673, 0.9589], ["O", 0.697, 0.8847, 0.8668], ["O", 0.9983, 0.6875, 0.9144], ["Mg", 0.2297, 0.5479, 0.8714], ["Mg", 0.7476, 0.4283, 0.7578], ["O", 0.0269, 0.5101, 0.6128], ["N", 0.7118, 0.7372, 0.7531], ["Mg", 0.8032, 0.8159, 0.6328], ["Sr", 0.8553, 0.3438, 0.6447], ["Mg", 0.684, 0.2867, 0.8061], ["Mg", 0.4001, 0.4382, 0.6854], ["Mg", 0.0039, 0.6597, 0.6303], ["Mg", 0.4652, 0.9855, 0.8027], ["O", 0.6123, 0.5455, 0.9261], ["O", 0.6502, 0.1052, 0.8207], ["Mg", 0.5233, 0.8075, 0.8863], ["Mg", 0.7769, 0.1094, 0.7879], ["O", 0.0292, 0.9993, 0.9608], ["Mg", 0.5459, 0.7588, 0.7421], ["O", 0.3941, 0.8047, 0.6645], ["O", 0.1584, 0.3177, 0.6119], ["N", 0.2037, 0.8518, 0.957], ["N", 0.4417, 0.5994, 0.8759], ["Mg", 0.7889, 0.8193, 0.7905], ["O", 0.2639, 0.2812, 0.9046], ["O", 0.8345, 0.1689, 0.9631], ["Sr", 0.298, 0.3034, 0.7523], ["O", 0.1715, 0.8288, 0.6151], ["O", 0.492, 0.4977, 0.6133], ["O", 0.839, 0.1636, 0.6122], ["Mg", 0.3277, 0.8514, 0.7534], ["Mg", 0.4719, 0.1614, 0.7551], ["O", 0.2471, 0.2583, 0.7021], ["O", 0.8056, 0.393, 0.9081], ["O", 0.9644, 0.4837, 0.9599], ["Mg", 0.717, 0.7299, 0.9439], ["Mg", 0.6404, 0.2646, 0.6907], ["O", 0.8014, 0.6555, 0.8641], ["Mg", 0.1236, 0.3327, 0.6879], ["O", 0.9926, 0.9588, 0.8641], ["Mg", 0.6397, 0.4946, 0.6368], ["O", 0.6676, 0.3482, 0.6152], ["Sr", 0.0216, 0.6627, 0.8122], ["Mg", 0.0106, 0.8208, 0.9455], ["N", 0.6442, 0.9288, 0.7099], ["Mg", 0.0087, 0.4148, 0.837], ["Mg", 0.1679, 0.9255, 0.719], ["O", 0.4952, 0.1208, 0.7134], ["Mg", 0.2704, 0.6111, 0.7248], ["O", 0.2792, 0.4502, 0.6581], ["Mg", 0.8166, 0.8289, 0.8441], ["O", 0.9928, 0.9802, 0.6163], ["Mg", 0.3598, 0.3771, 0.8708], ["N", 0.2038, 0.7597, 0.719], ["N", 0.2091, 0.9855, 0.6747], ["O", 0.462, 0.1703, 0.7965], ["Mg", 0.1258, 0.6332, 0.9408], ["O", 0.5265, 0.926, 0.9162], ["Mg", 0.8196, 0.9371, 0.7305], ["Mg", 0.0019, 0.062, 0.7827], ["N", 0.9034, 0.1519, 0.9122], ["Mg", 0.9292, 0.2979, 0.7405], ["Mg", 0.0879, 0.2837, 0.8937], ["Mg", 0.9037, 0.3257, 0.9326], ["O", 0.4913, 0.0065, 0.6112], ["Mg", 0.6599, 0.0237, 0.6284], ["Mg", 0.9522, 0.79, 0.887], ["N", 0.4911, 0.1689, 0.974], ["O", 0.4138, 0.4725, 0.802], ["Mg", 0.6481, 0.6317, 0.8895], ["N", 0.9716, 0.1549, 0.6699], ["Mg", 0.7836, 0.1047, 0.6858], ["Mg", 0.3487, 0.8335, 0.6271], ["O", 0.2591, 0.8456, 0.793], ["O", 0.9933, 0.8638, 0.7827], ["Mg", 0.4942, 0.978, 0.6875]]}, "definitions": "The barrier for holes is the channel's valence edge less the insulator's, and that for electrons is the insulator's conduction edge less the channel's. By our own rule, the glass's valence edge passes over one filled level for every 20 anions, which in oxides usually puts it 0.2 to 0.7 eV under the highest, and with nitrogen can put it further. Its conduction edge passes over up to as many empty levels that are spread over fewer than ten atoms.", "run_times": ["r²SCAN and HSE06 on the channel's crystal (4 atoms): 11 s on 16 vCPUs (Intel Xeon).", "melt, quench and vibrations of the glass with PET-MAD, 6 runs (132 atoms): 2,327 to 2,638 s each on 4 vCPUs (AMD EPYC).", "r²SCAN relaxation of the glass in the DFT code, 6 runs (132 atoms): 202 to 962 s each on 16 vCPUs (AMD EPYC, Intel Xeon).", "levels of the glass in the DFT code, once with HSE06 and twice with dielectric-dependent PBE0, 6 runs (132 atoms): 312 to 598 s each on 16 vCPUs (AMD EPYC, Intel Xeon).", "melt and quench of the insulator on the channel with PET-MAD, 10 runs (310 atoms): 748 to 3,201 s each on 16 vCPUs (AMD EPYC, Intel Xeon).", "r²SCAN relaxation of the stack in the DFT code, 10 runs (400 atoms): 369 to 1,045 s each on 16 vCPUs (AMD EPYC)."]}